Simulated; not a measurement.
{"material": "amorphous SiO₂/largely crystalline HfO₂ with an oxide layer of 50% Ba and 50% Li", "family": "dipole layers between amorphous silica and largely crystalline hafnia", "design": {"dopant": "Li", "codopant": "Ba", "share": 50}, "added_cations_1e14_per_cm2": {"Ba": 3.63, "Li": 3.63}, "method": "Learned potentials made this structure. NEP89 quenched the two films, and PET-MAD relaxed them, and then, with every mass set to 25 u, melted the middle of the stack at 5000 K, held it at 3200 K for 4.5 ps, cooled it to 1400 K in 9 ps and then to 100 K, and relaxed it. r²SCAN at 500 eV (PAW, Γ point, dipole correction) then relaxed it for up to 12 steps, towards 0.12 eV/Å. Atoms tagged 0 stayed where the potentials put them, and those tagged 2 moved as one body. The undoped stacks' and crystalline oxides' values were calculated beforehand in the DFT code, with the same PAW files. A threshold shift is the vacuum step of a blank, which is the same stack with a layer of HfO₂, less this stack's.", "check_against_measurements": "This method missed its check: for six elements, differences between mean shifts were 0.32 V off, where 0.25 was allowed and predicting no change gives 0.44. That supports a large change's direction, and not its size. The other quantities are unchecked. No measured shift was compared for Ba. No measured shift was compared for Li.", "limits": "There is no silicon channel, gate metal or fixed charge, and the layer was put at the interface by hand. The potentials have no explicit long-range electrostatics. PET-MAD's energies favour large dipoles more than r²SCAN's do, so it probably exaggerates differences between layers. The slab's free faces can set its gap. The melt's height is fixed by an assumed volume for each oxide, which the added thickness mostly repeats.", "note": "This is one small glass. Its step scatters from glass to glass by 0.6 to 1.2 V, depending on the layer, so only the mean of many is a prediction. A state's shares are as the DFT code divides it among the atoms, and another division would give other shares.", "zero_of_the_shifts": "The blank only adds HfO₂ to HfO₂, which should shift nothing, yet its vacuum step lies 0.26 ± 0.05 V from that of the stack with no layer, for an unknown cause. So the zero of these shifts is unsure by about that much, and those from the blank were mostly more negative than the measured ones.", "threshold_shift_of_all_cells_V": {"mean": -1.158, "standard_error": 0.077, "cells": 126, "mean_from_the_stack_with_no_layer": -0.893}, "r2SCAN": {"vacuum_step_hafnia_less_silica_eV": -0.14, "slab_gap_eV": 3.973, "highest_filled_state_shares": {"O": 0.93, "Si": 0.05, "Hf": 0.0, "Ba": 0.02, "Li": 0.0}, "lowest_empty_state_shares": {"O": 0.46, "Si": 0.0, "Hf": 0.54, "Ba": 0.0, "Li": 0.0}, "threshold_shift_V": -1.212, "largest_force_left_eV_per_angstrom": 0.118, "dopants": {"Ba": {"effective_coordination_number": 5.42, "oxygen_bond_angstrom": 2.69, "share_of_its_oxygens_on_Si": 0.73, "share_of_its_oxygens_on_Hf": 0.32}, "Li": {"effective_coordination_number": 2.97, "oxygen_bond_angstrom": 1.971, "share_of_its_oxygens_on_Si": 0.64, "share_of_its_oxygens_on_Hf": 0.36}}, "Si_O_Si_bridges": 43, "oxygens_on_one_Si": 10, "O_O_bonds": 0}, "structure_from_the_learned_potentials": {"cell_angstrom": [10.5, 10.5, 28.0], "elements": "O O O O Si O O Si O Si O Si O O O O O Si Si O O Si Si Si O Si O O O Si O O O Si Si O O O Si O Si O O Si O Si O O Si O O O O O Si O O O O O O Si O Si Si O O O Si O O Si O O Hf O O O O O Hf O Hf Hf O O O Hf Hf O Hf Hf O O Hf Hf O O O O O O O O O Hf O O Hf Hf O O O O O O O Hf O O O Hf Hf Hf O Hf Hf O O O Hf O O O Hf O O O Hf O Hf O Hf O O Ba O Li Li Li O O Ba O O Ba Ba Li", "tags": "11101010110011101010101001111111010100000111000000000001100111001111000111221212221211212222211111112212122121221211212111211122221221122111212211111111111111", "positions_angstrom": [[3.117, 6.404, 11.363], [8.063, 8.492, 9.461], [9.677, 2.828, 11.748], [5.884, 2.443, 5.354], [0.349, 1.884, 11.162], [0.564, 1.267, 5.269], [7.171, 1.802, 12.039], [8.22, 1.629, 8.154], [8.657, 6.011, 9.279], [4.482, 7.337, 11.675], [4.979, 0.571, 7.12], [3.121, 4.092, 7.537], [5.156, 0.415, 13.066], [0.634, 9.113, 9.654], [1.546, 9.368, 12.267], [8.508, 2.124, 5.115], [9.574, 8.504, 11.664], [9.2, 8.319, 5.731], [1.697, 8.152, 8.85], [8.0, 7.351, 5.125], [5.499, 0.59, 9.78], [5.835, 0.018, 8.373], [8.026, 8.415, 11.117], [1.862, 1.843, 8.631], [3.276, 1.653, 5.485], [4.591, 7.928, 8.804], [8.266, 2.041, 9.687], [3.349, 4.884, 8.97], [1.62, 2.048, 12.139], [2.413, 5.544, 10.184], [9.861, 5.614, 11.704], [1.487, 6.621, 9.359], [7.012, 6.582, 7.402], [8.529, 5.651, 10.912], [3.934, 6.487, 6.024], [3.188, 8.725, 9.181], [9.583, 1.3, 7.351], [5.411, 6.386, 5.33], [4.66, 1.943, 6.304], [0.157, 7.94, 5.082], [6.974, 6.236, 5.801], [10.165, 0.417, 11.289], [3.062, 1.625, 9.626], [8.194, 2.712, 11.176], [1.915, 0.639, 7.54], [9.534, 1.0, 5.748], [1.792, 3.168, 7.669], [2.84, 7.321, 5.165], [8.152, 7.243, 8.363], [7.395, 0.229, 7.966], [2.162, 9.77, 5.279], [4.149, 7.168, 7.466], [7.429, 4.682, 5.483], [3.195, 5.057, 6.249], [1.643, 8.293, 5.662], [3.878, 3.392, 12.522], [5.132, 7.135, 10.095], [9.048, 9.944, 5.48], [7.467, 2.858, 7.396], [7.591, 6.906, 11.496], [7.623, 4.238, 10.998], [6.759, 0.363, 12.802], [4.41, 3.12, 7.393], [1.981, 0.748, 5.894], [2.29, 3.557, 12.442], [0.526, 2.004, 9.553], [5.71, 8.917, 8.263], [7.491, 1.112, 17.836], [7.337, 3.072, 5.788], [9.196, 7.953, 7.334], [1.437, 8.235, 7.259], [0.322, 9.468, 11.274], [5.027, 0.523, 18.53], [3.704, 8.32, 19.127], [2.134, 0.483, 22.49], [0.381, 6.881, 22.914], [5.502, 9.309, 16.344], [2.137, 9.729, 20.906], [3.304, 8.548, 14.446], [5.635, 9.737, 20.902], [9.133, 0.484, 22.488], [5.634, 7.21, 21.103], [9.278, 2.045, 18.201], [5.634, 0.486, 22.487], [9.842, 7.567, 15.219], [6.723, 8.166, 19.033], [5.634, 1.96, 21.097], [6.686, 9.731, 17.824], [7.385, 8.323, 21.386], [7.385, 4.441, 22.859], [5.634, 5.736, 22.491], [0.386, 3.069, 21.388], [3.885, 4.44, 22.863], [0.83, 5.286, 18.495], [10.01, 8.089, 17.047], [1.768, 1.373, 16.4], [6.82, 5.353, 18.525], [3.519, 5.559, 18.83], [2.174, 1.517, 18.427], [2.508, 0.857, 14.66], [0.384, 4.439, 22.859], [9.135, 7.205, 21.093], [9.213, 3.754, 17.282], [7.387, 6.883, 22.913], [0.279, 2.913, 19.313], [7.385, 3.073, 21.385], [2.134, 7.202, 21.1], [8.429, 9.306, 16.878], [3.883, 8.321, 21.39], [8.736, 5.001, 18.789], [7.384, 9.691, 22.861], [0.383, 9.688, 22.857], [7.623, 0.058, 14.104], [2.134, 1.952, 21.098], [2.676, 10.022, 17.122], [1.826, 7.476, 16.887], [3.882, 6.882, 22.918], [5.805, 2.478, 18.399], [9.135, 1.955, 21.098], [0.5, 8.232, 19.196], [4.032, 3.02, 19.32], [2.194, 3.683, 18.696], [3.884, 3.072, 21.388], [5.344, 6.559, 18.698], [4.832, 6.797, 16.788], [3.204, 10.444, 18.988], [2.134, 5.732, 22.491], [5.634, 4.488, 20.904], [3.884, 1.632, 22.914], [3.886, 9.69, 22.863], [3.671, 8.396, 16.328], [7.383, 1.634, 22.912], [9.132, 9.732, 20.903], [7.655, 3.104, 19.285], [3.299, 10.102, 13.253], [9.135, 4.482, 20.902], [0.384, 1.63, 22.917], [9.071, 6.597, 17.737], [1.953, 6.9, 18.787], [5.371, 3.121, 16.728], [9.134, 5.735, 22.485], [1.978, 3.391, 16.698], [0.385, 8.318, 21.385], [2.136, 4.481, 20.907], [1.811, 4.29, 10.981], [4.248, 4.453, 14.896], [7.117, 9.547, 11.785], [3.806, 10.424, 10.203], [9.477, 9.605, 8.556], [8.664, 0.339, 15.603], [5.225, 6.787, 12.96], [1.784, 4.359, 13.728], [5.044, 3.018, 10.381], [4.07, 8.9, 11.733], [10.305, 1.116, 16.688], [7.169, 7.971, 14.499], [0.846, 6.724, 13.335], [0.377, 4.59, 16.675]]}, "structure_after_r2SCAN": {"cell_angstrom": [10.5, 10.5, 28.0], "elements": "O O O O Si O O Si O Si O Si O O O O O Si Si O O Si Si Si O Si O O O Si O O O Si Si O O O Si O Si O O Si O Si O O Si O O O O O Si O O O O O O Si O Si Si O O O Si O O Si O O Hf O O O O O Hf O Hf Hf O O O Hf Hf O Hf Hf O O Hf Hf O O O O O O O O O Hf O O Hf Hf O O O O O O O Hf O O O Hf Hf Hf O Hf Hf O O O Hf O O O Hf O O O Hf O Hf O Hf O O Ba O Li Li Li O O Ba O O Ba Ba Li", "tags": "11101010110011101010101001111111010100000111000000000001100111001111000111221212221211212222211111112212122121221211212111211122221221122111212211111111111111", "positions_angstrom": [[3.059, 6.329, 11.309], [8.053, 8.492, 9.431], [9.641, 2.793, 11.734], [5.884, 2.443, 5.354], [0.304, 1.849, 11.136], [0.564, 1.267, 5.269], [7.13, 1.792, 12.042], [8.22, 1.629, 8.154], [8.643, 6.004, 9.276], [4.518, 7.079, 11.619], [4.979, 0.571, 7.12], [3.121, 4.092, 7.537], [5.032, 0.395, 12.86], [0.577, 9.119, 9.568], [1.627, 9.288, 12.046], [8.508, 2.124, 5.115], [9.577, 8.475, 11.615], [9.2, 8.319, 5.731], [1.669, 8.134, 8.846], [8.0, 7.351, 5.125], [5.515, 0.657, 9.755], [5.835, 0.018, 8.373], [8.026, 8.418, 11.084], [1.862, 1.843, 8.631], [3.276, 1.653, 5.485], [4.568, 7.879, 8.836], [8.251, 2.036, 9.686], [3.306, 4.888, 8.954], [1.572, 2.023, 12.092], [2.318, 5.507, 10.14], [9.84, 5.59, 11.692], [1.408, 6.605, 9.331], [7.012, 6.582, 7.402], [8.51, 5.645, 10.908], [3.934, 6.487, 6.024], [3.163, 8.658, 9.243], [9.583, 1.3, 7.351], [5.411, 6.386, 5.33], [4.66, 1.943, 6.304], [0.157, 7.94, 5.082], [6.974, 6.236, 5.801], [10.143, 0.377, 11.285], [3.068, 1.67, 9.616], [8.154, 2.698, 11.181], [1.915, 0.639, 7.54], [9.534, 1.0, 5.748], [1.792, 3.168, 7.669], [2.84, 7.321, 5.165], [8.152, 7.243, 8.363], [7.395, 0.229, 7.966], [2.162, 9.77, 5.279], [4.149, 7.168, 7.466], [7.429, 4.682, 5.483], [3.195, 5.057, 6.249], [1.643, 8.293, 5.662], [3.797, 3.414, 12.366], [5.127, 6.945, 10.021], [9.048, 9.944, 5.48], [7.467, 2.858, 7.396], [7.571, 6.915, 11.47], [7.601, 4.232, 10.999], [6.646, 0.316, 12.714], [4.41, 3.12, 7.393], [1.981, 0.748, 5.894], [2.208, 3.537, 12.345], [0.504, 1.946, 9.527], [5.669, 8.92, 8.351], [7.202, 0.691, 17.618], [7.337, 3.072, 5.788], [9.196, 7.953, 7.334], [1.437, 8.235, 7.259], [0.307, 9.437, 11.192], [4.712, 0.125, 18.275], [3.446, 7.909, 18.816], [1.861, 0.067, 22.17], [0.108, 6.466, 22.594], [5.26, 8.96, 16.136], [1.864, 9.314, 20.586], [3.18, 8.205, 14.248], [5.362, 9.321, 20.582], [8.86, 0.068, 22.168], [5.361, 6.794, 20.783], [8.99, 1.622, 17.956], [5.361, 0.071, 22.166], [9.691, 7.634, 14.941], [6.508, 7.723, 18.819], [5.361, 1.544, 20.776], [6.367, 9.339, 17.676], [7.112, 7.908, 21.066], [7.112, 4.026, 22.539], [5.361, 5.32, 22.171], [0.113, 2.653, 21.068], [3.612, 4.025, 22.543], [0.513, 4.882, 18.236], [9.741, 7.794, 16.844], [1.476, 0.947, 16.163], [6.66, 4.991, 18.233], [3.255, 5.128, 18.502], [1.896, 1.12, 18.152], [2.38, 0.518, 14.485], [0.111, 4.023, 22.539], [8.862, 6.789, 20.773], [8.969, 3.291, 16.95], [7.114, 6.468, 22.593], [-0.003, 2.521, 19.006], [7.112, 2.658, 21.065], [1.861, 6.786, 20.78], [8.11, 8.907, 16.76], [3.61, 7.906, 21.07], [8.601, 4.601, 18.423], [7.112, 9.276, 22.541], [0.11, 9.273, 22.537], [7.398, -0.086, 14.047], [1.861, 1.536, 20.778], [2.37, 9.587, 16.871], [1.667, 6.978, 16.568], [3.609, 6.466, 22.598], [5.552, 2.063, 18.14], [8.862, 1.54, 20.778], [0.253, 7.843, 18.853], [3.752, 2.611, 19.01], [1.92, 3.28, 18.384], [3.611, 2.657, 21.068], [5.144, 6.101, 18.484], [4.678, 6.41, 16.57], [2.894, 10.039, 18.72], [1.861, 5.317, 22.171], [5.361, 4.072, 20.584], [3.611, 1.216, 22.594], [3.613, 9.275, 22.543], [3.471, 7.987, 16.138], [7.11, 1.218, 22.592], [8.859, 9.317, 20.583], [7.407, 2.728, 18.976], [3.304, 9.845, 13.151], [8.862, 4.066, 20.582], [0.111, 1.215, 22.597], [8.892, 6.128, 17.22], [1.707, 6.459, 18.472], [5.186, 2.705, 16.465], [8.861, 5.319, 22.165], [1.66, 2.962, 16.412], [0.112, 7.903, 21.065], [1.864, 4.065, 20.587], [1.673, 4.259, 10.899], [4.199, 4.266, 14.774], [7.107, 9.574, 11.661], [3.835, 10.529, 10.204], [9.423, 9.622, 8.52], [8.417, -0.034, 15.531], [5.237, 6.366, 12.833], [1.707, 4.303, 13.65], [5.07, 3.102, 10.331], [4.265, 8.66, 11.757], [10.026, 0.63, 16.491], [7.032, 7.744, 14.369], [0.861, 6.703, 13.328], [0.126, 4.129, 16.248]]}, "run_times": ["melt and quench of 2 cells with the learned potential PET-MAD, 64 runs (158 atoms): 1,966 to 4,964 s each on 4 vCPUs (AMD EPYC, Intel Xeon).", "r²SCAN relaxation, 126 runs (158 atoms): 101 to 1,729 s each on 16 vCPUs (AMD EPYC, Intel Xeon).", "HSE06 single point, 4 runs (158 atoms): 410 to 620 s each on 16 vCPUs (AMD EPYC)."]}